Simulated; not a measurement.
{"formula": "CsIn2PuBr6", "space_group": "P1", "property": "relaxed structure and formation energy", "method": {"name": "r²SCAN+U (U = 1 eV on Pu)", "program": "dft", "known_error": "On 18 oxides and halides of Np and Pu in our tests, each left out of the fit of its elements' energies, it missed measured formation enthalpies by 0.04 eV per atom on average, but, partly against estimated enthalpies, it put some halides 0.05 to 0.27 too low."}, "notes": ["A learned potential took the relaxation's first steps, and DFT finished it. No distortion of lower symmetry was looked for, except any that an order of spins or orbitals brings, so the crystal may be unstable against one.", "The values with spin–orbit coupling rest on a further run, with no atom moved and the spins started along c. All the others leave it out.", "The hull is built from a list of measured and predicted phases of these elements, in the same method. Most of those were relaxed by a learned potential and then loosely by DFT, which in a few left the potential's cell as it was.", "The energies of the metals with a U, and of O₂, F₂ and Cl₂, each have a shift that is fitted to measured formation enthalpies.", "The density takes Pu's mass number as 244.", "A label such as In1 counts that element's sites, in the structure's order.", "The formation energy is relative to bcc Cs, tetragonal In, Pu's fitted energy and solid Br₂.", "Our list of phases has no other structure of this formula, so none was compared.", "The moments on plutonium are the spins alone, without the orbital moment, which opposes the spin and is usually as large or larger. The real moments on plutonium, and their order, may be quite different, or they may vanish. With five 5f electrons plutonium's real moment is about 1 μB at most, and with six it is zero, so a larger spin here doesn't mean a larger real moment.", "Plutonium has no stable isotope, so this crystal is radioactive.", "The formation energy isn't corrected for spin–orbit coupling.", "In our tests on NpO₂ and PuO₂, the gap in r²SCAN+U was 0.9 to 1.4 eV too narrow (against the measured gaps in McCleskey et al., J. Appl. Phys. 113, 013515, 2013).", "r²SCAN+U can choose the wrong magnetic order, or give one to a crystal that really has none."], "caution": "Some of these results are doubtful; see the notes after them.", "values": {"formation_energy_eV_per_atom": -1.498, "energy_above_hull_meV_per_atom": 44, "band_gap_eV": 1.63, "gap_is_direct": false, "least_direct_gap_eV": 1.66, "density_g_per_cm3": 4.33, "volume_Å3_per_atom": 41.63, "magnetic_order": "ferromagnetic", "kind_of_order_is_decided_in_this_method": false, "net_moment_μB_per_formula_unit": 5.0, "band_gap_with_spin_orbit_eV": 1.74, "dimensions_of_bonding": 3, "is_polar": true, "nearest_neighbours_Å": {"Pu–Br": 2.86, "In–Br": 3.03, "Cs–Br": 3.54}, "neighbours": {"Cs": "7 Br (6 at 3.54 to 3.84 and 1 at 4.37 Å) and 2 In at 4.38 and 4.50 Å", "In1": "5 Br at 3.03 to 3.58 Å [1 more Br at 3.91 Å]", "In2": "6 Br at 3.10 to 3.73 Å", "Pu": "6 Br at 2.86 to 2.95 Å [PuBr₆ octahedron, angles 81 to 101°]", "Br1 and Br2": "1 Pu at 2.89 to 2.95 Å, 2 In at 3.10 to 3.32 Å and 1 Cs at 3.60 to 3.69 Å", "Br3": "1 Pu at 2.91 Å, 2 In at 3.18 and 3.58 Å and 2 Cs at 3.65 and 4.37 Å", "Br4 and Br6": "1 Pu at 2.86 to 2.90 Å, 1 In at 3.12 to 3.23 Å and 1 Cs at 3.69 to 3.84 Å", "Br5": "1 Pu at 2.89 Å, 2 In at 3.03 and 3.63 Å and 1 Cs at 3.54 Å"}, "lowest_mixture_of_other_formulas": [{"formula": "InBr", "space_group": "Cmcm", "share_of_atoms": 0.4, "formation_energy_eV_per_atom": -0.765, "structure_is_from": "the Materials Project"}, {"formula": "CsPu2Br7", "space_group": "Pnma", "share_of_atoms": 0.4, "formation_energy_eV_per_atom": -2.049, "structure_is_by_analogy": true}, {"formula": "Cs3PuBr6", "space_group": "P2_1/c", "share_of_atoms": 0.2, "formation_energy_eV_per_atom": -2.081, "structure_is_by_analogy": true}], "energy_above_that_mixture_meV_per_atom": 44}, "structure": {"cell": {"a": 7.454, "b": 8.206, "c": 8.596, "alpha": 94.05, "beta": 112.89, "gamma": 116.05}, "sites": [["Cs", "1a", 0, 0, 0], ["In", "1a", 0.3982, 0.6205, 0.1998], ["In", "1a", 0.4014, 0.1733, 0.7029], ["Pu", "1a", 0.0096, 0.5642, 0.5151], ["Br", "1a", 0.1865, 0.3568, 0.4005], ["Br", "1a", 0.2473, 0.8607, 0.3777], ["Br", "1a", 0.4012, 0.828, 0.848], ["Br", "1a", 0.6074, 0.352, 0.1848], ["Br", "1a", 0.8231, 0.7982, 0.5521], ["Br", "1a", 0.8807, 0.3282, 0.7314]], "relaxed_in": "r²SCAN+U (U = 1 eV on Pu)", "before_relaxation": {"source": "a calculated one from the Alexandria database", "space_group": "R3", "cell": {"a": 8.26, "c": 21.985}, "sites": [["Cs", "3a", 0, 0, 0], ["In", "3a", 0, 0, 0.1997], ["In", "3a", 0, 0, 0.7138], ["Pu", "3a", 0, 0, 0.5175], ["Br", "9b", 0.0511, 0.3633, 0.1136], ["Br", "9b", 0.0873, 0.7086, 0.2702]]}}, "notes_on_the_results": {"notes": ["The crystal's relaxation moved far from the starting structure.", "The crystal's relaxation began in space group R3 with 10 atoms in the primitive cell, and didn't keep that symmetry.", "Through its 5 Br, In1 shares edges with 2 Pu, and corners with 5 In (In–Br–In 103 to 145°) and 1 Pu. Through its 6 Br, In2 shares a face with 1 Pu, and corners with 5 In (In–Br–In 103 to 145°) and 3 Pu. Through its 6 Br, Pu shares a face with 1 In, edges with 2 In, and corners with 4 In. That count leaves out Cs.", "The magnetic order is undecided, since the lowest states are too close to rank with confidence. The spins lie 7.5 Å or more apart and hardly couple, so they would be paramagnetic at all but the lowest temperatures.", "Occupations of the f shells' natural orbitals, out of 1 for each spin, with U = 1 eV on Pu: Pu, majority 1.00 × 2, 0.99 × 3, 0.08, 0.07 and minority 0.04 × 2, 0.03, 0.01 × 3, 0.00. These 5f orbitals are found without spin–orbit coupling, which would mix them, so the real states are combinations of them.", "The electrons with a U may settle in several states, and this is the lowest that a search found in this cell. The orbitals with a U have less symmetry than the starting structure, and the atoms were free to follow. An order of f orbitals can distort a crystal far more here than it really does.", "The band gap is indirect, from Γ to the zone-boundary point k = (0.5, −0.5, 0). Both edges of the gap belong to the majority spin. The least direct gap within one spin lies at Γ. Here k is in the reciprocal axes of the conventional cell."]}, "run_times": {"relaxation_and_ground_state": ["The learned potential PET-OMat, first guess at the structure, which DFT may not use (10 atoms): 8 s on 4 vCPUs (Intel Xeon).", "r²SCAN+U single point, 12 runs (10 atoms, spin-polarised): from 50 s (18 k-points, light settings) to 5.4 min (3×3×3 k-mesh) on 4 vCPUs (Intel Xeon), summing to 24 min.", "r²SCAN+U single point, 10 runs (20 atoms, spin-polarised, light settings): from 22 s (12 k-points) to 80 s (32 k-points) on 16 vCPUs, summing to 7.3 min.", "r²SCAN+U search for the lowest filling of the orbitals, 3 runs (10 atoms, spin-polarised, light settings): from 59 s to 3.0 min (both of those: 8 k-points) on 4 vCPUs (Intel Xeon), summing to 6.2 min.", "r²SCAN+U relaxation, unconverged (10 atoms, 3×3×3 k-mesh, spin-polarised, 30 steps): 15 min on 16 vCPUs (Intel Xeon).", "r²SCAN+U relaxation, 7 runs (spin-polarised): from 2.3 min (10 atoms, 3×3×3 k-mesh, 7 steps) to 7.5 min (20 atoms, 60 k-points, 2 steps) on 16 vCPUs, summing to 35 min.", "r²SCAN+U relaxation, stopped by an error, 2 runs (spin-polarised, 30 steps): 14 min (10 atoms, 3×3×3 k-mesh) and 24 min (20 atoms, 12 k-points) on 16 vCPUs (Intel Xeon).", "r²SCAN+U single point with band energies, 3 runs (10 atoms, spin-polarised): from 47 s (3×3×3 k-mesh, bands at 18 k-points) to 2.1 min (120 k-points, bands at 126 k-points) on 16 vCPUs (Intel Xeon), summing to 4.7 min.", "r²SCAN+U+SOC single point with band energies, 2 runs (10 atoms, 3×3×3 k-mesh): 2.8 min (bands at 18 k-points) and 19 min (with a search for the band edges over many further k-points) on 16 vCPUs.", "Together these used 35 vCPU-hours."]}}